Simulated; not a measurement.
{"step": "N2H4* → 2 NH2*", "covered_by": "O*, 12 in the cell, or 11.8 a nm²", "face": "Ru(0001)", "about": "Part of a network of reactions for the thermal atomic layer deposition of Ru on itself. The slab was cut from the crystal at rev-vdW-DF2's lattice (a = 2.711, c = 4.276 Å), and is 6.4 Å thick, with its lowest 50% of atoms held. In rev-vdW-DF2's tests of this slab with Cl, CO and an adatom, a finer k-mesh than the energies' moved an energy of adsorption by up to 0.01 eV (0.5%), a wider cell (where the site was the same) by 0.01 eV (0.6%), and more held layers by 0.07 eV (3.3%), where the percentages are of those energies' mean size.", "method": "Plane-wave PAW DFT in our DFT code. rev-vdW-DF2 made the structures and vibrations, from starts that learned potentials proposed, and r²SCAN+rVV10, optB88-vdW and RPBE are single points on those structures. optB88-vdW is close kin to rev-vdW-DF2, so their agreement shows little. RPBE has no dispersion, so it binds large fragments too weakly, to the slab and to each other. A star marks what is adsorbed. Energies are electronic, with no zero-point energy unless they say so. PET-MAD ran with D3 dispersion. The slab is Ru64, with its lowest 32 atoms held, in a cell of 1.02 nm² by 22.5 Å, with a dipole correction. Its k-mesh is 2×2 shifted for structures and 3×3 shifted for energies, which are extrapolated from a Gaussian smearing of 0.2 eV. Each energy had a search for lower electronic states. rev-vdW-DF2's also tested for a magnet, and the other methods have spin only where it found one. In a bond or a structure the slab's atoms are marked (s) and the layer's (l), and z is from the slab's highest atom under the layer alone. Atoms count as bonded within 1.22 times the sum of their covalent radii plus 0.1 Å, and hollows of different stacking aren't told apart. Wavenumbers are with the slab held still, so by the reduced mass the stretch of a bond to one of its atoms is too low, by up to about half where that atom is much the lighter. The layer is held still too, so the stretch of a heavy atom's bond to one of its light atoms can be several times too low. The layer's copies are spectators, and whatever the equation names is added to them. Every structure has that same count, which stay whole on the slab but are arranged anew, and its energy is taken against the layer alone, as its own search arranged it, which needn't be the lowest way. What is added can squeeze the spectators into the rest of a small cell, which can cost more than on a wide face at this coverage. Only a metal atom that is added, bare or in a complex, may bond to spectators, and not if one of its ligands is their like. Any other bond to one counts as another species, and so as another step. Whether such a layer would form, or last at a process's temperature, isn't tested here. Each reactant and product is at its lowest found, in a cell of its own with the whole layer.", "the_layer_alone_in_rev-vdW-DF2": {"copies_by_their_bonds": {"O to 3 Ru": 12}}, "search": "The learned potential PET-MAD began 18 scans and 40 guesses with the bonds half made, tried tops in 112 further arrangements of the spectators, and refined the lowest. DFT tried 1 of its lowest paths, and a lower one may exist. Moves between sites, of the spectators too, are taken to be faster than the step.", "known_errors": ["Against 15 barriers of small molecules on Ru, Rh, Ir and NiAl, derived from measurements (three are those of functionals that match molecular beams, one of them RPBE), the mean absolute error was 0.41 eV (46% of the mean size) in rev-vdW-DF2, 0.50 (55%) in r²SCAN+rVV10, 0.35 (39%) in optB88-vdW and 0.16 (18%) in RPBE. On average rev-vdW-DF2 put the 7 from the gas 0.56 eV (77%) too low, the 5 splittings on the surface 0.29 eV (31%) too low and the 3 recombinations 0.28 eV (22%) too high. In rev-vdW-DF2, 29 differences between them of over 0.2 eV (0.87 on average) were 58% off, and 86% had the right sign. So rev-vdW-DF2 missed our pass mark (0.2 eV and 25%, with differences under 50% off and 85% right in sign). RPBE met it. Trends between faces are barely tested. No measured case had a halogen, a precursor or a large ligand, or was on Mo or a silicide.", "That check is of clean faces. Among spectators only two values were checked, water's binding among O on Ru and CO's barrier to burning among O on Rh (with 0.44 of a layer, against the measured 0.5), and the mean absolute error was 0.18 eV (20% of the mean size) in rev-vdW-DF2, 0.33 (37%) in r²SCAN+rVV10, 0.18 (21%) in optB88-vdW and 0.27 (30%) in RPBE. These are too few for a pass.", "A lower arrangement may exist. A fragment that is no step's reactant has seldom had such a start.", "Of 161 random states and tops on covered faces, a search twice as long from another seed found one lower by over 0.1 eV for 29 (18%), by 1.12 eV at most, and only a higher one for 25. It found one for 1 of the 2 that had none.", "In 14 random cases with no spin in the narrower cells, VASP's r²SCAN+rVV10 gave the saddles' heights over their two ends within 0.008 eV of this program's on average (1.0% of their mean size), and 0.04 eV at worst."], "outcome": "The top is a saddle that was converged on DFT's forces, with a negative curvature along its mode. DFT relaxations from its two sides gave the structures before and after it. Those could stop at 0.05 eV/Å, so either may be a shelf and no true minimum.", "top_above_the_reactants_eV": {"covered": {"rev-vdW-DF2": 0.97, "r²SCAN+rVV10": 1.02, "optB88-vdW": 0.96, "RPBE": 1.22, "range": "0.26 eV, 25% of their mean size (0.06 eV without RPBE)"}, "clean": {"rev-vdW-DF2": 0.31, "r²SCAN+rVV10": 0.4, "optB88-vdW": 0.26, "RPBE": 0.29}}, "top_above_the_free_molecule_eV": {"covered": {"rev-vdW-DF2": -0.47, "r²SCAN+rVV10": -0.64, "optB88-vdW": -0.52, "RPBE": 0.63, "range": "1.27 eV, 225% of their mean size (0.17 eV without RPBE)", "signs": "differ, but only by RPBE's"}, "clean": {"rev-vdW-DF2": -1.43, "r²SCAN+rVV10": -1.51, "optB88-vdW": -1.41, "RPBE": -0.49}}, "top_above_the_products_eV": {"covered": {"rev-vdW-DF2": 1.82, "r²SCAN+rVV10": 2.07, "optB88-vdW": 1.74, "RPBE": 1.74, "range": "0.33 eV, 18% of their mean size (0.33 eV without RPBE)"}, "clean": {"rev-vdW-DF2": 1.96, "r²SCAN+rVV10": 2.16, "optB88-vdW": 1.94, "RPBE": 1.89}}, "reaction_energy_eV": {"covered": {"rev-vdW-DF2": -0.85, "r²SCAN+rVV10": -1.05, "optB88-vdW": -0.78, "RPBE": -0.52, "range": "0.53 eV, 66% of their mean size (0.27 eV without RPBE)", "signs": "agree"}, "clean": {"rev-vdW-DF2": -1.65, "r²SCAN+rVV10": -1.76, "optB88-vdW": -1.67, "RPBE": -1.59}}, "rise_of_the_top_from_the_clean_face_eV": {"rev-vdW-DF2": 0.95, "r²SCAN+rVV10": 0.87, "optB88-vdW": 0.9, "RPBE": 1.12, "range": "0.25 eV, 26% of their mean size (0.08 eV without RPBE)", "signs": "agree"}, "rates": {"about": "By transition-state theory, at kT/h over the highest in free energy of the top and the two sides, with no tunnelling, diffusion or count of equivalent paths. Where two fragments meet, a constant is per site, and is to be multiplied by both coverages. The adsorbate's atoms vibrate harmonically on a rigid slab, with imaginary modes and those under 50 cm⁻¹ raised to that, which understates the entropy of what is loosely bound. They leave out the layer's own vibrations and the entropy of its arrangements.", "°C": [200, 300, 400], "forward": {"rev-vdW-DF2_zero_point_change_to_the_top_eV": -0.15, "rev-vdW-DF2_prefactor_over_the_top_at_300_°C_per_s": "1.8e+12", "log10_rate_constant_per_s": {"rev-vdW-DF2": [3.4, 5.0, 6.2], "r²SCAN+rVV10": [2.9, 4.6, 5.8], "optB88-vdW": [3.5, 5.1, 6.2], "RPBE": [0.8, 2.8, 4.3], "range": [2.7, 2.3, 1.9], "range_without_RPBE": [0.6, 0.5, 0.4]}}, "backward": {"rev-vdW-DF2_zero_point_change_to_the_top_eV": -0.09, "rev-vdW-DF2_prefactor_over_the_top_at_300_°C_per_s": "2.2e+13", "log10_rate_constant_per_s": {"rev-vdW-DF2": [-5.2, -1.9, 0.4], "r²SCAN+rVV10": [-7.9, -4.1, -1.4], "optB88-vdW": [-4.4, -1.2, 1.0], "RPBE": [-4.4, -1.2, 1.0], "range": [3.5, 2.9, 2.4], "range_without_RPBE": [3.5, 2.9, 2.4]}}, "from_the_gas": {"about": "Of an ideal gas that is trapped at every collision, and then either leaves or takes this step, on 15 sites a nm². It assumes a free way to where the path begins, which may be a ready hole in the layer, so the real chance may be orders of magnitude lower.", "collisions_per_site_and_s_at_10_Pa": [14000.0, 13000.0, 12000.0], "log10_chance_per_collision_if_the_way_in_is_free": {"rev-vdW-DF2": [0.0, -0.2, -0.5], "r²SCAN+rVV10": [0.0, 0.0, 0.0], "optB88-vdW": [0.0, -0.1, -0.3], "RPBE": [-10.7, -9.4, -8.6], "range": [10.7, 9.4, 8.6], "range_without_RPBE": [0.0, 0.2, 0.5]}}}, "in_rev-vdW-DF2": {"apart": {"N2H4*": "N to 1 Ru", "NH2*": "N to 2 Ru"}, "along_the_path": {"before": {"eV_against_the_top_on_the_structures_mesh": -0.82, "parting_N1–N4_Å": 1.46, "bonded": "N to 1 Ru (×2)"}, "top": {"eV_against_the_top_on_the_structures_mesh": 0.0, "parting_N1–N4_Å": 2.28, "bonded": "N to 1 Ru (×2)"}, "after": {"eV_against_the_top_on_the_structures_mesh": -1.28, "parting_N1–N4_Å": 2.63, "bonded": "N to 1 Ru; N to 2 Ru"}}, "at_the_top": {"bonds_to_the_slab_Å": {"N1–Ru(s)": [1.98], "N4–Ru(s)": [2.0]}, "own_bonds_Å": {"N1–H2": 1.03, "N1–H3": 1.02, "N4–H5": 1.03, "N4–H6": 1.02}, "bader_charge_e": -0.17, "bader_charges_e": {"N1": -0.88, "H2": 0.39, "H3": 0.4, "N4": -0.87, "H5": 0.4, "H6": 0.39}, "work_function_eV": {"the_layer_alone": 6.48, "with_it": 5.46}, "wavenumbers_cm-1": "116i 157 206 261 448 452 473 490 588 672 731 784 1464 1478 3320 3337 3453 3462", "to_the_nearest_spectators_Å": ["H3–O(l) 2.38", "N4–O(l) 2.48", "H2–O(l) 2.51"], "structure_Å": "N1 0.00 0.00 1.90; H2 0.86 -0.12 2.45; H3 -0.82 -0.34 2.41; N4 -0.55 2.21 2.02; H5 -1.25 2.50 2.72; H6 0.40 2.40 2.33; Ru(s) 0.00 0.05 -0.08; Ru(s) -1.20 2.35 0.13; O(l) -2.57 -1.45 1.24; O(l) -2.70 3.13 1.18; O(l) 2.58 -1.46 1.22"}}, "doubts": ["The barrier to getting through the layer from the gas has no estimate here, and may be what limits this step."], "run_times": ["a search for a fragment's layers with the learned potential PET-MAD (82 atoms): 707 s on 16 vCPUs (AMD EPYC).", "anneals by molecular dynamics, and relaxations with a learned potential, and not DFT (76 atoms): 113 s on one shared H100.", "relaxations with a learned potential, and not DFT (76 atoms): 1 s on one shared H100.", "rev-vdW-DF2 relaxation of a slab in our DFT code, 5 runs (76 atoms): 34 to 65 s each on 16 vCPUs (AMD EPYC, Intel Xeon).", "rev-vdW-DF2 single point on a slab in our DFT code, with a search for lower electronic states, 3 runs (76 to 82 atoms): 17 to 839 s each on 16 vCPUs (AMD EPYC, Intel Xeon).", "a search for a fragment's poses with the learned potential PET-MAD (70 atoms): 143 s on 16 vCPUs (AMD EPYC).", "a search for a step's saddles with the learned potential PET-MAD, 2 runs (70 to 82 atoms): 854 to 1,855 s each on 16 vCPUs (AMD EPYC).", "a search for a fragment's poses among spectators with the learned potential PET-MAD (82 atoms): 179 s on 16 vCPUs (Intel Xeon).", "rev-vdW-DF2 search for a saddle and its ends in our DFT code, with the learned potential PET-MAD choosing the steps (82 atoms): 306 s on 16 vCPUs (Intel Xeon).", "r²SCAN+rVV10 single point on a slab in our DFT code, with a search for lower electronic states, 2 runs (76 to 82 atoms): 132 to 181 s each on 16 vCPUs (AMD EPYC).", "optB88-vdW single point on a slab in our DFT code, with a search for lower electronic states, 2 runs (76 to 82 atoms): 44 to 132 s each on 16 vCPUs (AMD EPYC, Intel Xeon).", "RPBE single point on a slab in our DFT code, with a search for lower electronic states, 2 runs (76 to 82 atoms): 33 to 93 s each on 16 vCPUs (AMD EPYC, Intel Xeon).", "rev-vdW-DF2 force constants of an adsorbate by finite differences in our DFT code (82 atoms): 1,446 s on 16 vCPUs (Intel Xeon)."]}